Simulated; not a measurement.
{"formula": "CaPd4P3", "space_group": "P4/mmm", "property": "optical response and colour of a metal", "method": {"name": "r²SCAN", "program": "dft", "known_error": "In our tests on 21 metals, its reflectance near 633 nm missed the measured one by 4 percentage points in the median, but by 19 to 28 in copper, TiN and AuAl₂, and in an earlier test by 38 in VN."}, "notes": ["The spectrum is that of independent particles, without local fields or spin–orbit coupling. The free electrons' damping isn't calculated, but taken as 0.1 eV. The transitions between bands are smeared by 0.1 eV, and their lifetimes, which would smooth peaks and dips, are left out.", "A reflectance is a flat surface's at normal incidence, and the colour is that of its mirror reflection in daylight. They and ε are means over polarisations. The film is free-standing and has that mean ε, and the sunlight is AM1.5G. The sphere is far smaller than the wavelength, and a value for a range is a mean over photon energy. The dip is the lowest clear local minimum from 390 to 750 nm, and its place is only rough.", "The lowest plasmon is taken as the first energy at which ε₁ rises through zero with an ε₂ under 2, or under 5 if that zero is sharp. The strongest peak of energy loss can lie far higher. Over 8 eV ε₁ often grazes zero, so the plasmon can be many eV wide, and another zero could have counted. Its energy hasn't been tested against measurement."], "structure": {"cell": {"a": 4.115, "c": 7.63}, "sites": [["Ca", "1a", 0, 0, 0], ["Pd", "4i", 0, 0.5, 0.3154], ["P", "1b", 0, 0, 0.5], ["P", "2h", 0.5, 0.5, 0.1426]], "relaxed_in": "r²SCAN", "starting_structure": "a calculated one from the Alexandria database"}, "values": {"unscreened_plasma_energy_of_free_electrons_eV": 4.96, "least_unscreened_plasma_energy_over_polarisations_eV": 4.58, "polarisation_of_plasmon_and_onset": "across c", "lowest_plasmon_eV": 18.26, "interband_onset_eV": null, "reflectance_percent": {"450 nm": 32, "550 nm": 38, "633 nm": 45, "650 nm": 47}, "permittivity_at_633_nm": {"ε1": -1.8, "ε2": 8.6}, "dip_in_reflectance": {"wavelength_nm": 490, "reflectance_percent": 28}, "interband_ε2": {"0.5 eV": 39, "0.75 eV": 30, "1 eV": 21, "1.25 eV": 14, "1.5 eV": 12, "2 eV": 8.3, "3 eV": 10, "5 eV": 6.2}, "plasmonic_quality_−ε1/ε2_at_633_nm": 0.21, "colour_CIELAB": {"L*": 68, "a*": 7, "b*": 8, "C*": 11}, "sunlight_absorbed_by_an_opaque_piece_percent": 45, "daylight_through_a_10_nm_film_percent": 49, "width_of_hyperbolic_range_eV": 0.0, "absorption_of_a_small_sphere_in_water_um2_per_um3": {"400 to 700 nm": 22, "700 to 1350 nm": 9.1}, "mean_interband_ε2_from_800_to_2500_nm": 22}, "ground_state": {"method": "r²SCAN", "program": "dft", "energy_above_hull_meV_per_atom": 39, "magnetic_order": "none"}, "notes_on_the_results": {"notes": ["The free electrons' plasma energy is 4.96 eV (5.1 across c and 4.6 along c). The plasmon is given for light polarised across c, where the crystal conducts best. That polarisation's ε₁ first rises through zero at 2.34 eV, but with an ε₂ of 6.0 that is too damped to count as a plasmon. The lowest zero that is sharp, or has little loss, is the plasmon at 18.26 eV.", "Up to 8 eV, the mean ε₂ of the transitions between bands has a local peak of 10 at 3.0 eV. For light polarised across c, the ε₂ of the transitions between bands is already over 1 at 0.3 eV, the lowest energy that is looked at, so no onset is given. A clear window, in which it stays under 1 just above the plasmon, is looked for only where the plasmon lies under 5 eV.", "At 633 nm, depending on the polarisation, it reflects 43% across c and 49% along c, a contrast of 7 points by the unrounded values.", "Between 0.5 and 5 eV, a small sphere of it in water absorbs with its most prominent peak at 2.31 eV, where its cross-section for each volume is 28 μm² per μm³ and ε is −0.23 + 6.3i for the polarisation that absorbs most. By 5 eV that cross-section has risen further, to 54. The sphere's plasmon needs ε₁ near −3.5 and a small ε₂.", "From 2.94 eV to 4.02 eV, ε₁ is negative for one polarisation and positive for another, and that is the widest of several such stretches. But to count as hyperbolic it has to be larger in size than ε₂ in both, and no such range is 0.05 eV wide. Within that stretch it comes nearest at 3.12 eV, where ε is 4.6 + 8.8i across c and −2.4 + 11i along c."]}, "run_times": {"this_property": ["r²SCAN single point with independent-particle optics (8 atoms, 486 k-points, 116 bands, k·p interpolation between the k-points): 68 s on 4 vCPUs (AMD EPYC)."]}}